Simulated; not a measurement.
{"formula": "CaAlB3O7", "space_group": "Cmme", "property": "lattice thermal conductivity", "of": {"temperature_K": 300}, "method": {"name": "the phonons' Boltzmann equation with three-phonon, four-phonon and isotope scattering, and wave-like tunnelling between branches, on forces from r²SCAN", "program": "The DFT code, phono3py 4.13 and FourPhonon 1.3, with our own scripts for the force constants", "known_error": "In our test of r²SCAN near 300 K on 44 crystals that are bonded in three dimensions, it lay typically 13% above single crystals' measured values and 50% above polycrystals', and one in ten was off by a factor of 2."}, "notes": ["The crystal is taken as perfectly ordered, and any mixing of its elements on one kind of site, as in a solid solution, would usually lower the conductivity, and greatly if their masses differ widely.", "The conductivity is a mean over directions, for the perfect lattice as it is at 0 K, whether or not that survives to this temperature.", "The force constants were fitted to the forces in 58 randomly displaced supercells, with Born charges found by perturbation theory with r²SCAN.", "The strongest bonds set the cubic forces' share, which says little of a loosely held atom.", "The carriers' medians are weighted by the heat that each mode carries, and that of the free path needn't be the product of the other two. These medians follow whichever modes still carry the heat, so more scattering can raise them.", "Branches are counted from the lowest at each wavevector.", "The phonons' mesh has 270 wavevectors, and a listed mode's share of the heat is that of all its equivalent wavevectors together. The modes nearest Γ also stand for the longer waves that the mesh misses, so their shares, and those of the lowest frequencies, depend on the mesh.", "Tunnelling between branches is in the conductivity, and is left out of the shares of the heat and of the medians.", "The grains' walls are taken to scatter every phonon. The values by axis within one grain have the bulk crystal's tunnelling.", "An element's sites are numbered in the order in which the structure lists them.", "Wavevectors q are in the reciprocal axes of the conventional cell.", "The remaining notes are on the crystal's structure and ground state.", "The gap in r²SCAN is typically 20 to 30% too narrow, by our tests."], "values": {"conductivity_W_per_m_K": 10, "conductivity_by_axis_W_per_m_K": {"a": 9.2, "b": 11, "c": 10}, "isotopically_pure_conductivity_W_per_m_K": 10, "conductivity_in_100_nm_grains_W_per_m_K": 7.1, "conductivity_by_axis_within_one_100_nm_grain_W_per_m_K": {"a": 7.2, "b": 7.3, "c": 6.7}, "frequency_below_which_heat_is_carried_in_100_nm_grains_cm-1": {"50%": 187, "90%": 555}, "percent_of_heat_by_the_lowest_three_branches_in_100_nm_grains": 35, "lattice_thermal_diffusivity_mm2_per_s": 3.7, "isochoric_heat_capacity_MJ_per_m3_K": 2.68, "heat_carriers": {"median_free_path_nm": 21, "median_speed_km_per_s": 4.9, "median_lifetime_ps": 4.5, "percent_of_heat_capacity_that_carries_half_the_heat": 0.9}, "frequency_below_which_heat_is_carried_cm-1": {"50%": 127, "90%": 491}, "percent_of_heat_by_frequency_cm-1": {"0 to 100": 36, "100 to 200": 31, "200 to 300": 12, "300 to 400": 6, "400 to 500": 5, "500 to 600": 5, "over 600": 5}, "percent_of_heat_by_branch": {"1": 9, "2": 24, "3": 13, "4": 13, "5": 2, "6": 3, "7 to 72": 36}, "modes_that_carry_the_most_heat": [{"branch": 4, "at": "q = (0, 1/3, 0)", "equivalent_wavevectors": 2, "frequency_cm-1": 109, "speed_km_per_s": 11, "lifetime_ps": 18, "percent_of_heat": 7.1}, {"branch": 3, "at": "q = (0, 0, 1/9)", "equivalent_wavevectors": 2, "frequency_cm-1": 93, "speed_km_per_s": 11, "lifetime_ps": 21, "percent_of_heat": 6.8}, {"branch": 2, "at": "q = (0, 1/3, 1/9)", "equivalent_wavevectors": 4, "frequency_cm-1": 90, "speed_km_per_s": 6.7, "lifetime_ps": 26, "percent_of_heat": 6.1}, {"branch": 2, "at": "q = (1/5, 0, 1/9)", "equivalent_wavevectors": 4, "frequency_cm-1": 79, "speed_km_per_s": 6.1, "lifetime_ps": 20, "percent_of_heat": 3.7}, {"branch": 4, "at": "q = (0, 1/3, 1/9)", "equivalent_wavevectors": 4, "frequency_cm-1": 130, "speed_km_per_s": 8.9, "lifetime_ps": 8.2, "percent_of_heat": 3.4}, {"branch": 3, "at": "q = (1/5, 0, 0)", "equivalent_wavevectors": 2, "frequency_cm-1": 84, "speed_km_per_s": 9.4, "lifetime_ps": 13, "percent_of_heat": 3.2}, {"branch": 2, "at": "q = (1/5, 1/3, 1/9)", "equivalent_wavevectors": 8, "frequency_cm-1": 97, "speed_km_per_s": 5.7, "lifetime_ps": 9.6, "percent_of_heat": 2.8}, {"branch": 2, "at": "q = (1/5, 1/3, 0)", "equivalent_wavevectors": 4, "frequency_cm-1": 79, "speed_km_per_s": 5.6, "lifetime_ps": 13, "percent_of_heat": 2.1}], "heat_capacity_weighted_anharmonic_linewidth_percent_of_frequency": 1.4, "cubic_forces_at_classical_thermal_displacements_percent_of_harmonic": 10, "four_phonon_percent_of_heat_carrying_phonons_scattering": 11, "tunnelling_percent_of_conductivity": 7}, "structure": {"cell": {"a": 7.958, "b": 11.718, "c": 4.368}, "sites": [["Ca", "4e", 0.25, 0.25, 0], ["Al", "4c", 0, 0, 0], ["B", "4b", 0.25, 0, 0.5], ["B", "8m", 0, 0.1367, 0.4578], ["O", "4g", 0, 0.25, 0.329], ["O", "8m", 0, 0.1313, 0.7762], ["O", "16o", 0.1465, 0.073, 0.3]], "relaxed_in": "r²SCAN", "starting_structure": "a measured one from the Crystallography Open Database"}, "ground_state": {"method": "r²SCAN", "program": "dft", "energy_above_hull_meV_per_atom": 0, "magnetic_order": "none"}, "notes_on_the_results": {"notes": ["The conductivity would be 14% higher without four-phonon scattering, and unchanged in the relaxation-time approximation.", "Our own correction for the longest sound waves, which phono3py's mesh samples poorly, gives 16% of the conductivity.", "Tunnelling isn't calculated again for the mean values without four-phonon scattering, with one isotope of each element and in grains, but is held at 0.73 W/(m K).", "By the fitted force constants, the lowest optical mode at Γ is 108 cm⁻¹, with 90% of its kinetic energy on Ca; and the lowest mode of the waves that double the cell, at q = (0, 0, 1/2), is 68 cm⁻¹, moving the atoms mostly along a, with 54% of its kinetic energy on Ca and 40% on O (23% on O1 and 13% on O3).", "A separate calculation of its harmonic spectrum, by frozen waves, found no imaginary mode at its own wavevectors."]}, "run_times": {"this_property": ["Drawing of randomly displaced supercells: 3 s on 4 vCPUs (Intel Xeon).", "r²SCAN single point, 56 runs: from 7 s (72 atoms, 2×2×2 k-mesh) to 24 s (120 atoms, 9 k-points) on 16 vCPUs, summing to 12 min.", "r²SCAN single point, 6 runs: from 12 s (72 atoms, 3 k-points) to 22 s (96 atoms, 3 k-points) on 4 vCPUs (AMD EPYC), summing to 99 s.", "r²SCAN DFPT permittivity and Born charges with their ground state (24 atoms, 54 k-points, further k-points of its own for the field's response): 10 s on 16 vCPUs (AMD EPYC).", "phono3py and FourPhonon, phonon Boltzmann transport with three-phonon scattering and randomly sampled four-phonon processes, after a fit of force constants to given forces (24 atoms, 270 three-phonon q-points): 4.5 min on 16 vCPUs (Intel Xeon).", "Together these used 4.5 vCPU-hours."]}}